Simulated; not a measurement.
{"formula": "La10ZnSi5", "space_group": "Fmm2", "property": "magnetic moments under pressure", "method": {"name": "r²SCAN, from cells of slightly less and more volume with the shape and atoms relaxed, at 0 K", "program": "dft", "known_error": "In our tests of r²SCAN on three strongly magnetic metals, the net moment's fall with pressure was within 12% of the measured one in two of them, but three times too small in YFe₂, and in 29 crystals whose d ln m/d ln V was 1 or more, another meta-GGA found no magnetic order in half, and typically differed by a factor of two in the rest."}, "notes": ["The remaining notes are on the crystal's structure and ground state.", "r²SCAN can give a metal moments that are too large, or that the real one lacks, and can choose the wrong order."], "caution": "Some of these results are doubtful; see the notes after them.", "values": {"log_moment_slope_with_log_volume": 2.44, "hydrostatic_bulk_modulus_GPa": 50.1}, "structure": {"cell": {"a": 11.326, "b": 14.063, "c": 11.444}, "sites": [["La", "8c", 0, 0.1497, 0], ["La", "8c", 0, 0.1503, 0.3459], ["La", "8d", 0.2547, 0, 0.9249], ["La", "16e", 0.1809, 0.1477, 0.6786], ["Zn", "4a", 0, 0, 0.5668], ["Si", "4a", 0, 0, 0.7935], ["Si", "8b", 0.25, 0.25, 0.4263], ["Si", "8d", 0.1111, 0, 0.1728]], "relaxed_in": "r²SCAN", "starting_structure": "a guess, made by putting other elements into another crystal's structure, and relaxing or resizing it with learned potentials"}, "ground_state": {"method": "r²SCAN", "program": "dft", "energy_above_hull_meV_per_atom": 9, "magnetic_order": "ferromagnetic", "kind_of_order_is_decided_in_this_method": false}, "notes_on_the_results": {"notes": ["With 2% less and more volume (steps of 0.02 in ln V), and the shape and atoms relaxed, in the same magnetic order, the pressure changes by +1.04 and −0.96 GPa, which is a bulk modulus of 50.1 GPa. Each 1% of volume changes a by 0.19%, b by 0.56% and c by 0.25%.", "The integral of the spin density's size, which is 0.24 μB per atom, changes by −5.12% when squeezed and by +4.62% when stretched, so d ln m/d ln V is 2.44. The net moment changes by −0.016 and +0.001 μB per formula unit.", "Its elastic constants didn't settle whether the structure is mechanically stable, and these results are for it with its symmetry kept.", "The remaining notes are on the crystal's structure and ground state.", "The magnetic order is undecided, since the lowest states are too close to rank with confidence."]}, "run_times": {"this_property": ["r²SCAN relaxation in a fixed cell, 6 runs (16 atoms, 6×6×6 k-mesh, spin-polarised): from 3.3 min (3 steps) to 8.4 min (5 steps) on 16 vCPUs, summing to 31 min."]}}